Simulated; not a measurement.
{"material": "amorphous Ta₆₂Hf₃₈ oxide", "family": "optical oxide films and glasses", "design": {"base": "Ta", "second": "Hf", "second_percent": 38, "third": null, "third_percent": 0, "fourth": null, "fourth_percent": 0}, "nominal_atomic_percent": {"Hf": 11.48, "O": 69.79, "Ta": 18.73}, "method": "One cell of this glass, which learned potentials quenched from the melt and DFT then relaxed. One cell's values scatter about the glass's. Springs kept the hot anions from pairing. So fast a quench leaves more disorder than a real glass has, and the composition may really crystallise or unmix. VASP then calculated the cells in r²SCAN+rVV10 at one k-point, without spin. A cell counts as relaxed if no force is over 0.15 eV/Å. A learned potential proposes how the ions follow a strain or a field, and directions in which it slides are pinned. That can leave one cell's modulus a fifth too high. The moduli are Voigt's averages, an upper bound. Neighbours are counted within 1.32 times the cation's usual distance to its three nearest anions, and their means are over the cations. The mean bond length averages each kind of bond's median. The formation energy is from the elements' crystals and molecules, whose runs had their own cutoff and k-meshes, with no correction. The electrons' responses are plain r²SCAN's. The spectrum is of independent electrons on a finer mesh, with the empty bands raised by HSE06's shift. Tauc's line is fitted where α is 30,000 to 200,000 per cm, and no gap is given where it ends well below the cells' lowest transitions. The index is at 633 nm, from ε∞ in a finite field, with that spectrum's dispersion.", "check_against_measurements": {"summary": "Against measurements on dense films and bulk glasses of oxides and oxynitrides, this method's mean error, and its root-mean-square error in a change, were: density 1% low and 5% (45 cases); Young's modulus 18% low and 21% (29 cases); index 1% high and 3% (34 cases); dielectric constant κ 3% low and 37% (76 cases); Tauc gap 13% low and 23% (31 cases, and 1 with no value). Over amorphous materials of all sorts, they were 1% high and 2% for 50 bond lengths, and 1% high and 13% for 53 coordination numbers. No formation energy or thermal conductivity was compared.", "properties": {"density": {"bar": "met", "least_change_taken_as_resolved": "12%"}, "Young's modulus": {"bar": "missed, with an error in a change of 21% (23% among films), against a bar of 11% and 64% for predicting no change", "least_change_taken_as_resolved": "26%"}, "refractive index": {"bar": "missed, with an error in a change of 4.1% among films, against a bar of 3.5% and 19% for predicting no change", "least_change_taken_as_resolved": "7%"}, "dielectric constant κ": {"bar": "missed, with an error in a change of 37% (45% among films), against a bar of 15% and 90% for predicting no change", "least_change_taken_as_resolved": "57%"}, "Tauc gap": {"bar": "missed, with an error in a change of 23%, against a bar of 9% and 39% for predicting no change", "least_change_taken_as_resolved": "26%"}, "mean bond length": {"bar": "missed, with an error in a change of 2.7% among films, against a bar of 2% and 22% for predicting no change", "least_change_taken_as_resolved": "4%"}, "mean coordination number": {"bar": "missed, with an error in a change of 13% (15% among films), against a bar of 10% and 69% for predicting no change", "least_change_taken_as_resolved": "17%"}}}, "atoms_in_the_cell": {"Hf": 11, "O": 67, "Ta": 18}, "density_g_per_cm3": 7.647, "youngs_modulus_gpa": 80.854, "mean_coordination": 5.724, "mean_bond_length_angstrom": 1.998, "formation_energy_ev_per_atom": -3.233, "static_dielectric_constant": 16.073, "refractive_index": 2.03, "tauc_gap_ev": 4.774, "bulk_modulus_gpa": 69.944, "shear_modulus_gpa": 30.923, "electronic_dielectric_constant": 3.974, "hse06_gap_between_levels_at_gamma_ev": 4.699, "failures": [], "structure_from_the_learned_potential": {"cubic_cell_side_angstrom": 11.169, "positions_angstrom": {"Hf": [[3.731, 9.964, 9.246], [1.135, 9.077, 7.692], [1.132, 11.102, 2.635], [6.622, 6.933, 5.086], [4.818, 4.926, 8.172], [5.956, 1.611, 10.787], [3.659, 7.377, 6.336], [8.782, 4.231, 7.02], [3.307, 5.261, 3.195], [8.735, 4.681, 3.714], [6.018, 9.987, 4.271]], "O": [[9.203, 3.436, 8.965], [5.667, 8.013, 0.183], [8.546, 1.276, 1.479], [9.138, 2.557, 3.819], [1.383, 7.94, 6.052], [10.023, 7.12, 1.582], [7.429, 4.842, 5.478], [0.754, 2.259, 5.784], [10.461, 7.889, 4.118], [8.654, 10.658, 7.765], [10.51, 8.568, 8.361], [8.119, 6.549, 3.525], [1.807, 7.762, 9.131], [4.375, 0.618, 9.401], [3.416, 9.023, 7.446], [2.746, 6.574, 4.672], [7.561, 7.965, 6.616], [7.066, 3.832, 3.017], [9.924, 10.003, 2.337], [8.514, 2.215, 6.839], [1.251, 6.398, 2.643], [8.449, 5.978, 10.423], [10.064, 4.36, 5.35], [6.214, 10.404, 6.266], [9.905, 1.406, 10.352], [5.64, 5.624, 9.934], [1.669, 4.089, 3.945], [4.222, 3.293, 3.753], [5.819, 9.48, 8.987], [6.322, 10.804, 0.128], [7.277, 1.225, 9.303], [1.823, 5.8, 0.167], [0.873, 10.643, 6.271], [4.833, 9.669, 2.632], [3.082, 6.052, 7.804], [6.42, 2.045, 4.727], [0.548, 4.54, 8.812], [7.956, 8.306, 9.285], [1.512, 2.314, 10.135], [10.964, 6.567, 10.319], [0.263, 1.543, 3.259], [3.138, 3.958, 1.624], [10.898, 1.578, 8.169], [4.853, 3.741, 6.502], [5.383, 6.419, 6.799], [3.273, 9.367, 11.137], [7.091, 3.259, 11.166], [9.5, 5.992, 7.751], [7.035, 4.54, 8.068], [3.768, 6.906, 2.029], [5.217, 5.576, 4.138], [7.808, 8.582, 1.345], [3.924, 1.955, 0.165], [5.066, 8.234, 5.002], [10.485, 4.617, 2.677], [5.773, 1.83, 1.852], [1.879, 10.763, 8.644], [2.813, 1.966, 7.655], [7.285, 0.056, 3.454], [1.701, 9.265, 3.352], [8.946, 10.071, 10.784], [5.181, 3.019, 9.267], [7.505, 8.729, 4.089], [10.762, 4.087, 0.247], [2.874, 0.859, 2.61], [3.134, 4.347, 9.445], [0.514, 0.056, 0.81]], "Ta": [[5.72, 3.763, 4.898], [8.851, 1.292, 8.4], [0.091, 5.779, 1.171], [9.56, 7.143, 9.164], [3.91, 2.32, 2.058], [7.111, 9.206, 10.843], [7.161, 9.484, 7.569], [1.208, 1.048, 7.184], [10.977, 3.1, 9.887], [7.216, 4.682, 9.975], [1.764, 5.895, 9.454], [4.282, 8.499, 1.301], [9.002, 8.318, 2.781], [7.54, 1.865, 3.054], [1.14, 7.692, 4.142], [9.773, 0.132, 0.676], [0.134, 3.171, 4.234], [3.339, 2.399, 9.446]]}}, "structure_relaxed_by_dft": {"cubic_cell_side_angstrom": 11.096, "positions_angstrom": {"Hf": [[3.674, 9.89, 9.224], [1.121, 9.058, 7.65], [1.028, 10.956, 2.552], [6.561, 6.9, 5.026], [4.83, 4.954, 8.124], [5.936, 1.587, 10.766], [3.629, 7.386, 6.276], [8.715, 4.218, 6.966], [3.269, 5.211, 3.168], [8.65, 4.637, 3.67], [6.005, 10.013, 4.311]], "O": [[9.087, 3.451, 8.94], [5.593, 7.946, 0.312], [8.407, 1.217, 1.379], [9.071, 2.524, 3.745], [1.405, 7.925, 6.017], [9.991, 7.103, 1.589], [7.377, 4.81, 5.431], [0.759, 2.218, 5.683], [10.393, 7.85, 4.137], [8.621, 10.566, 7.693], [10.437, 8.528, 8.334], [8.056, 6.508, 3.456], [1.842, 7.801, 9.129], [4.368, 0.605, 9.342], [3.38, 9.022, 7.396], [2.694, 6.46, 4.69], [7.537, 7.902, 6.566], [6.965, 3.766, 3.043], [9.94, 9.968, 2.316], [8.422, 2.215, 6.775], [1.252, 6.329, 2.638], [8.436, 5.923, 10.409], [9.98, 4.314, 5.289], [6.125, 10.34, 6.309], [9.842, 1.38, 10.225], [5.661, 5.611, 9.889], [1.64, 4.043, 3.881], [4.154, 3.249, 3.739], [5.746, 9.35, 8.983], [6.258, 10.703, 0.139], [7.218, 1.205, 9.249], [1.872, 5.796, 0.176], [0.87, 10.59, 6.214], [4.839, 9.749, 2.672], [3.083, 6.088, 7.779], [6.277, 1.91, 4.658], [0.561, 4.534, 8.718], [7.869, 8.197, 9.215], [1.525, 2.278, 10.013], [10.938, 6.525, 10.256], [0.211, 1.522, 3.124], [3.075, 3.916, 1.602], [10.81, 1.671, 8.053], [4.838, 3.728, 6.482], [5.357, 6.43, 6.746], [3.225, 9.377, 0.046], [7.053, 3.242, 0.072], [9.472, 5.972, 7.678], [6.987, 4.552, 7.99], [3.722, 6.931, 2.121], [5.172, 5.526, 4.12], [7.782, 8.533, 1.358], [3.918, 1.958, 0.152], [5.019, 8.228, 4.943], [10.398, 4.585, 2.632], [5.709, 1.737, 1.877], [1.836, 10.74, 8.609], [2.854, 1.951, 7.547], [7.451, 11.086, 3.513], [1.752, 9.161, 3.27], [8.872, 9.956, 10.673], [5.208, 3.02, 9.225], [7.444, 8.669, 4.094], [10.744, 4.039, 0.241], [2.778, 0.817, 2.562], [3.127, 4.329, 9.35], [0.528, 0.028, 0.698]], "Ta": [[5.679, 3.692, 4.855], [8.785, 1.27, 8.33], [0.109, 5.744, 1.147], [9.504, 7.091, 9.115], [3.832, 2.268, 2.052], [7.015, 9.092, 10.782], [7.117, 9.387, 7.556], [1.219, 1.07, 7.124], [10.933, 3.085, 9.777], [7.222, 4.61, 9.917], [1.782, 5.902, 9.393], [4.216, 8.535, 1.403], [8.943, 8.278, 2.808], [7.476, 1.786, 3.009], [1.149, 7.624, 4.116], [9.704, 0.099, 0.619], [0.101, 3.122, 4.151], [3.371, 2.381, 9.348]]}}, "run_times": ["melt and quench on the learned potential PET-MAD-S 1.6 (with VASP's single points, to correct its pressure), 6 runs (96 atoms): 3,017 to 8,851 s each on 4 vCPUs (AMD EPYC, Intel Xeon).", "r²SCAN+rVV10 relaxation in VASP, 6 runs (96 atoms): 338 to 1,571 s each on 16 vCPUs (AMD EPYC, Intel Xeon).", "r²SCAN response to a field in VASP, 4 runs (96 atoms): 864 to 2,220 s each on 16 vCPUs (AMD EPYC, Intel Xeon).", "r²SCAN+rVV10 force constants in VASP, 4 runs (96 atoms): 497 to 602 s each on 16 vCPUs (AMD EPYC, Intel Xeon).", "r²SCAN+rVV10 elastic constants in VASP, 6 runs (96 atoms): 756 to 1,607 s each on 16 vCPUs (AMD EPYC, Intel Xeon).", "HSE06 levels in VASP, 4 runs (96 atoms): 157 to 343 s each on 16 vCPUs (AMD EPYC, Intel Xeon).", "r²SCAN optical spectrum in VASP, 4 runs (96 atoms): 509 to 710 s each on 16 vCPUs (AMD EPYC, Intel Xeon).", "r²SCAN response to a field in VASP (again, by damped steps, as the Born charges had missed their sum rule) (96 atoms): 2,935 s on 16 vCPUs (AMD EPYC)."]}